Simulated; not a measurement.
{"formula": "Ag4CuCl7", "space_group": "Cm", "property": "relaxed structure and formation energy", "method": {"name": "r²SCAN+rVV10", "program": "dft"}, "notes": ["The hull is built from a list of measured and predicted phases of these elements, in the same method. Most of those were relaxed by a learned potential and then loosely by DFT, which in a few left the potential's cell as it was.", "In our tests the cohesive energies of 22 transition metals missed by 0.4 eV per atom on average, and a compound carries its elements' errors in proportion.", "The states at the Fermi level are averaged over about 0.1 eV.", "A label such as Ag1 counts that element's sites, in the structure's order.", "The formation energy is relative to fcc Ag, fcc Cu and Cl₂ molecules.", "Our list of phases has no other structure of this formula, so none was compared.", "r²SCAN binds monovalent Cu in halides too weakly against divalent Cu and the metal, by 0.3 to 0.5 eV for each Cu atom in our tests against measurement. So it makes the real CuCl, CuBr and CuI unstable, and halides with less Cu too stable.", "Without a U, r²SCAN+rVV10 can turn an insulating oxide or halide with moments into a metal.", "r²SCAN+rVV10 can give a metal moments that are too large, or that the real one lacks, and can choose the wrong order."], "caution": "Some of these results are doubtful; see the notes after them.", "structure": {"cell": {"a": 12.344, "b": 3.659, "c": 13.749, "beta": 127.18}, "sites": [["Ag", "2a", 0, 0, 0], ["Ag", "2a", 0.0824, 0, 0.7836], ["Ag", "2a", 0.2109, 0, 0.5978], ["Ag", "2a", 0.7787, 0, 0.3507], ["Cu", "2a", 0.4076, 0, 0.2009], ["Cl", "2a", 0.0714, 0, 0.2562], ["Cl", "2a", 0.3408, 0, 0.0069], ["Cl", "2a", 0.4682, 0, 0.3934], ["Cl", "2a", 0.4825, 0, 0.8421], ["Cl", "2a", 0.6622, 0, 0.7048], ["Cl", "2a", 0.729, 0, 0.1423], ["Cl", "2a", 0.8248, 0, 0.553]], "relaxed_in": "r²SCAN+rVV10", "before_relaxation": {"source": "a calculated one from the Alexandria database", "space_group": "Cm", "cell": {"a": 13.858, "b": 3.808, "c": 13.344, "beta": 118.85}, "sites": [["Ag", "2a", 0, 0, 0], ["Ag", "2a", 0.0197, 0, 0.6983], ["Ag", "2a", 0.224, 0, 0.5933], ["Ag", "2a", 0.7291, 0, 0.2878], ["Cu", "2a", 0.4359, 0, 0.1926], ["Cl", "2a", 0.0511, 0, 0.2576], ["Cl", "2a", 0.3672, 0, 0.0026], ["Cl", "2a", 0.3769, 0, 0.3208], ["Cl", "2a", 0.4442, 0, 0.7709], ["Cl", "2a", 0.6259, 0, 0.6514], ["Cl", "2a", 0.6465, 0, 0.072], ["Cl", "2a", 0.7796, 0, 0.497]]}}, "values": {"formation_energy_eV_per_atom": -0.67, "energy_above_hull_meV_per_atom": 29, "cohesive_energy_eV_per_atom": 2.84, "band_gap_eV": 0.0, "states_at_fermi_level_per_eV_per_atom": 0.58, "unenhanced_sommerfeld_coefficient_mJ_per_K2_per_mol_of_atoms": 1.36, "density_g_per_cm3": 4.99, "volume_Å3_per_atom": 20.62, "magnetic_order": "ferromagnetic", "kind_of_order_is_decided_in_this_method": false, "net_moment_μB_per_formula_unit": 1.45, "dimensions_of_bonding": 3, "is_polar": true, "nearest_neighbours_Å": {"Cu–Cl": 2.27, "Ag–Cl": 2.48}, "neighbours": {"Ag1": "7 Cl at 2.73 to 3.07 Å [1 more Cl at 3.66 Å]", "Ag2 and Ag4": "6 Cl at 2.48 to 2.83 Å [AgCl₆ octahedron, uneven bonds, angles 80 to 100°]", "Ag3": "7 Cl (4 at 2.60 to 2.63 and 3 at 2.99 to 3.17 Å)", "Cu": "6 Cl (2 at 2.27, 2 at 2.48 and 2 at 2.59 Å) [CuCl₆ octahedron, uneven bonds, angles 88 to 95°]", "Cl1": "2 Cu at 2.48 Å (95° apart) and 3 Ag (2 at 2.75 and 1 at 3.07 Å)", "Cl2": "1 Cu at 2.27 Å and 3 Ag (2 at 2.73 and 1 at 2.79 Å)", "Cl3": "1 Cu at 2.27 Å and 4 Ag (2 at 2.74 and 2 at 3.17 Å)", "Cl4": "5 Ag (2 at 2.59, 2 at 2.75 and 1 at 2.99 Å)", "Cl5 and Cl7": "4 Ag at 2.48 to 2.83 Å", "Cl6": "3 Ag (1 at 2.54 and 2 at 2.91 Å) and 2 Cu at 2.59 Å"}, "shortest_distances_of_other_pairs_Å": {"Ag–Ag": 3.66, "Cu–Cu": 3.66, "Ag–Cu": 3.72}, "lowest_mixture_of_other_formulas": [{"formula": "Ag5Cl6", "space_group": "C2/m", "share_of_atoms": 0.458, "formation_energy_eV_per_atom": -0.666, "structure_is_from": "Alexandria"}, {"formula": "Ag3Cl4", "space_group": "P-1", "share_of_atoms": 0.292, "formation_energy_eV_per_atom": -0.66, "structure_is_by_analogy": true}, {"formula": "CuCl2", "space_group": "C2/m", "share_of_atoms": 0.25, "formation_energy_eV_per_atom": -0.804, "structure_is_from": "the Materials Project"}], "energy_above_that_mixture_meV_per_atom": 29}, "notes_on_the_results": {"notes": ["DFT reaches this structure both by itself and after a learned potential has taken the relaxation's first steps. No distortion of lower symmetry was looked for, except any that an order of spins or orbitals brings, so the crystal may be unstable against one.", "The crystal's relaxation moved far from the starting structure.", "Through its 6 to 7 Cl, each Ag shares faces with 0 to 2 Ag, edges with 3 to 6 Ag and 0 to 3 Cu, and corners with 5 to 8 Ag and 1 to 2 Cu. Through its 6 Cl, Cu shares edges with 6 Ag and 2 Cu, and corners with 7 Ag.", "The crystal's strongest bonds, judged by their lengths, formed layers before its relaxation, and now form a three-dimensional network. A bond that joins them, Ag–Cl, has shortened from 3.36 to 2.75 Å.", "The magnetic order is undecided, since the lowest states are too close to rank with confidence."], "on_the_method": {"known_error": "On compounds with a large volume per atom in our tests, it missed measured formation enthalpies by 0.06 eV per atom and volumes by 1.7% on average. Its competing phases and elements may have used any of our builds. Put on one zero, their energies agreed within 0.13 meV per atom in nine of ten, but about one magnetic run in fifty ended in another state."}}, "run_times": {"relaxation_and_ground_state": ["The learned potential PET-MAD, first guess at the structure, which DFT may not use (12 atoms): 17 s on 4 vCPUs (Intel Xeon).", "r²SCAN+rVV10 single point, 3 runs (12 atoms): from 31 s (108 k-points, light settings) to 58 s (36 k-points, spin-polarised) on 4 vCPUs (Intel Xeon), summing to 2.0 min.", "r²SCAN+rVV10 single point, 30 runs (spin-polarised): from 11 s (12 atoms, 108 k-points, light settings) to 2.9 min (24 atoms, 256 k-points) on 16 vCPUs (Intel Xeon), summing to 21 min.", "r²SCAN+rVV10 relaxation, 3 runs (12 atoms, spin-polarised): from 15 s (80 k-points, 2 steps) to 80 s (180 k-points, 7 steps) on 16 vCPUs (Intel Xeon), summing to 2.3 min.", "r²SCAN+rVV10 single point with band energies, 2 runs (12 atoms, 512 k-points, spin-polarised): 89 s (bands at 10 k-points) and 2.5 min (bands at 253 k-points) on 16 vCPUs (Intel Xeon).", "Together these used 7.5 vCPU-hours."]}}